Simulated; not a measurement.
{"formula": "RbScPuCl6", "space_group": "P-31c", "property": "relaxed structure and formation energy", "method": {"name": "r²SCAN+rVV10", "program": "dft", "known_error": "On compounds of Pa to Cm in our tests, with or without rVV10, it missed over 50 measured formation enthalpies by 0.07 to 0.08 eV per atom and 147 volumes by 2.2% on average."}, "notes": ["A learned potential took the relaxation's first steps, and DFT finished it. No distortion of lower symmetry was looked for, except any that an order of spins or orbitals brings, so the crystal may be unstable against one.", "The values with spin–orbit coupling rest on a further run, with no atom moved and the spins started along c. All the others leave it out. With Pa to Cm we haven't tested the coupling's effect on the formation energy against measurement, and it can differ much between functionals and between programs.", "The hull is built from a list of measured and predicted phases of these elements, in the same method. Most of those were relaxed by a learned potential and then loosely by DFT, which in a few left the potential's cell as it was.", "In our tests the cohesive energies of 22 transition metals missed by 0.4 eV per atom on average, and a compound carries its elements' errors in proportion.", "In our tests the cohesive energies of Th to Cm missed by up to 1 eV per atom.", "The density takes Pu's mass number as 244.", "Our list of phases has no other structure of this formula, so none was compared.", "A partly filled 5f shell has several states in r²SCAN, and a calculation can end in one that is up to 0.1 eV per atom above the lowest, with another gap and another ranking of the magnetic orders.", "The moments on plutonium are the spins alone, without the orbital moment, which opposes the spin and is usually as large or larger. The real moments on plutonium, and their order, may be quite different, or they may vanish. With five 5f electrons plutonium's real moment is about 1 μB at most, and with six it is zero, so a larger spin here doesn't mean a larger real moment.", "Plutonium has no stable isotope, so this crystal is radioactive.", "Its two gaps alone don't show whether spin–orbit coupling has inverted the bands.", "With spin–orbit coupling a gap in r²SCAN+rVV10 is usually too narrow, unless the bands are inverted, so it needn't be nearer the real one than the gap without.", "r²SCAN+rVV10 can choose the wrong magnetic order, or give one to a crystal that really has none."], "caution": "Some of these results are doubtful; see the notes after them.", "values": {"formation_energy_eV_per_atom": -2.404, "energy_above_hull_meV_per_atom": 57, "cohesive_energy_eV_per_atom": 4.25, "band_gap_eV": 0.29, "gap_is_direct": true, "least_direct_gap_eV": 0.29, "density_g_per_cm3": 3.4, "volume_Å3_per_atom": 31.88, "magnetic_order": "ferromagnetic", "kind_of_order_is_decided_in_this_method": false, "net_moment_μB_per_formula_unit": 6.0, "formation_energy_with_spin_orbit_eV_per_atom": -2.375, "band_gap_with_spin_orbit_eV": 0.1, "dimensions_of_bonding": 3, "is_polar": false, "nearest_neighbours_Å": {"Sc–Cl": 2.52, "Pu–Cl": 2.81, "Rb–Cl": 3.22}, "neighbours": {"Rb": "6 Cl at 3.22 Å [RbCl₆ octahedron]", "Sc": "6 Cl at 2.52 Å [ScCl₆ octahedron, angles 87 to 95°]", "Pu": "6 Cl at 2.81 Å [PuCl₆ octahedron, angles 76 to 95°]", "Cl": "1 Sc at 2.52 Å, 1 Pu at 2.81 Å and 1 Rb at 3.22 Å"}, "lowest_mixture_of_other_formulas": [{"formula": "Rb3Sc2Cl9", "space_group": "R-3c", "share_of_atoms": 0.518, "formation_energy_eV_per_atom": -2.495, "structure_is_by_analogy": true}, {"formula": "Pu2Cl5", "space_group": "C2/c", "share_of_atoms": 0.389, "formation_energy_eV_per_atom": -2.505, "structure_is_from": "OQMD"}, {"formula": "Sc2Cl3", "space_group": "C2/m", "share_of_atoms": 0.093, "formation_energy_eV_per_atom": -2.083, "structure_is_by_analogy": true}], "energy_above_that_mixture_meV_per_atom": 57}, "structure": {"cell": {"a": 6.993, "c": 13.551}, "sites": [["Rb", "2b", 0, 0, 0], ["Sc", "2c", "1/3", "2/3", 0.25], ["Pu", "2d", "2/3", "1/3", 0.25], ["Cl", "12i", 0.0311, 0.3849, 0.1412]], "relaxed_in": "r²SCAN+rVV10", "before_relaxation": {"source": "a calculated one from the Alexandria database", "space_group": "P-31c", "cell": {"a": 6.97, "c": 14.583}, "sites": [["Rb", "2b", 0, 0, 0], ["Sc", "2c", "1/3", "2/3", 0.25], ["Pu", "2d", "2/3", "1/3", 0.25], ["Cl", "12i", 0.0282, 0.3809, 0.1473]]}}, "notes_on_the_results": {"notes": ["Through its 6 Cl, Sc shares edges with 3 Pu. Through its 6 Cl, Pu shares edges with 3 Sc. That count leaves out Rb.", "The formation energy is relative to bcc Rb, hcp Sc (ferromagnetic in r²SCAN+rVV10, unlike the real metal; the moments lower that metal by about 40 meV per Sc atom), distorted δ-Pu (not its usual form, antiferromagnetic in r²SCAN+rVV10, unlike the real metal) and Cl₂ molecules.", "The magnetic order is undecided, since the lowest states are too close to rank with confidence.", "The band gap is direct, at Γ. Both edges of the gap belong to the majority spin. r²SCAN puts the filled 5f levels of plutonium too high and the empty ones too low, so the real gap may be much wider than r²SCAN's, as it was by 1.5 to 2 eV in our tests of three dioxides."]}, "run_times": {"relaxation_and_ground_state": ["The learned potential PET-OMat, first guess at the structure, which DFT may not use (18 atoms): 11 s on 4 vCPUs (Intel Xeon).", "r²SCAN+rVV10 single point, 19 runs (spin-polarised): from 13 s (18 atoms, 75 k-points, light settings) to 4.5 min (36 atoms, 48 k-points, light settings) on 16 vCPUs, summing to 22 min.", "r²SCAN+rVV10 relaxation, 4 runs (spin-polarised): from 72 s (18 atoms, 48 k-points, 2 steps) to 6.2 min (36 atoms, 25 k-points, 7 steps) on 16 vCPUs (Intel Xeon), summing to 14 min.", "r²SCAN+rVV10 single point with band energies, 3 runs (18 atoms, spin-polarised): from 26 s (32 k-points, bands at 9 k-points) to 32 s (75 k-points, bands at 3 k-points) on 16 vCPUs, summing to 90 s.", "r²SCAN+rVV10+SOC single point with band energies, 2 runs (18 atoms, 32 k-points): 3.7 min (bands at 9 k-points) and 8.8 min (with a search for the band edges over many further k-points) on 16 vCPUs (Intel Xeon).", "Together these used 13 vCPU-hours."]}}